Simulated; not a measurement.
{"formula": "NaAgS2O3·H2O", "space_group": "Pc", "property": "relaxed structure and formation energy", "method": {"name": "r²SCAN", "program": "dft", "known_error": "On oxides and halides in our tests, it missed measured formation enthalpies by 0.07 eV per atom and volumes by 1% on average. Its competing phases and elements may have used any of our builds. Put on one zero, their energies agreed within 0.13 meV per atom in nine of ten, but about one magnetic run in fifty ended in another state."}, "notes": ["A learned potential took the relaxation's first steps, and DFT finished it. No distortion of lower symmetry was looked for, except any that an order of spins or orbitals brings, so the crystal may be unstable against one.", "The hull is built from a list of measured and predicted phases of these elements, in the same method. Most of those were relaxed by a learned potential and then loosely by DFT, which in a few left the potential's cell as it was.", "In our tests the cohesive energies of 22 transition metals missed by 0.4 eV per atom on average, and a compound carries its elements' errors in proportion.", "The formation energy leaves out zero-point energy, which matters with so much hydrogen.", "A label such as Na1 counts that element's sites, in the structure's order.", "Our list of phases has no other structure of this formula, so none was compared.", "r²SCAN puts Cu's and Ag's filled d levels too high, so such a compound's gap is typically 0.8 to 1.5 eV too narrow, and can close."], "structure": {"cell": {"a": 7.712, "b": 9.174, "c": 7.729, "beta": 96.8}, "sites": [["Na", "2a", 0, 0.0117, 0], ["Na", "2a", 0.4916, 0.0572, 0.5101], ["Ag", "2a", 0.0295, 0.4344, 0.0439], ["Ag", "2a", 0.5363, 0.4487, 0.8248], ["H", "2a", 0.1489, 0.2062, 0.2972], ["H", "2a", 0.2853, 0.1993, 0.1678], ["H", "2a", 0.6766, 0.176, 0.821], ["H", "2a", 0.7792, 0.2215, 0.6736], ["S", "2a", 0.2005, 0.2, 0.7333], ["S", "2a", 0.2117, 0.4203, 0.7925], ["S", "2a", 0.7052, 0.2003, 0.1974], ["S", "2a", 0.7211, 0.4164, 0.1219], ["O", "2a", 0.0217, 0.1506, 0.7517], ["O", "2a", 0.1605, 0.1929, 0.1747], ["O", "2a", 0.236, 0.1812, 0.5515], ["O", "2a", 0.3302, 0.1265, 0.8559], ["O", "2a", 0.5286, 0.1737, 0.2442], ["O", "2a", 0.6605, 0.2109, 0.7011], ["O", "2a", 0.7344, 0.1113, 0.0438], ["O", "2a", 0.8394, 0.1762, 0.3438]], "relaxed_in": "r²SCAN", "before_relaxation": {"source": "a calculated one from the Materials Project", "space_group": "Pc", "cell": {"a": 7.802, "b": 9.423, "c": 7.825, "beta": 96.52}, "sites": [["Na", "2a", 0, 0.0129, 0], ["Na", "2a", 0.4956, 0.0559, 0.5059], ["Ag", "2a", 0.0332, 0.4384, 0.0433], ["Ag", "2a", 0.5366, 0.4554, 0.8361], ["H", "2a", 0.1554, 0.2057, 0.2912], ["H", "2a", 0.2853, 0.2013, 0.1538], ["H", "2a", 0.6722, 0.1902, 0.8156], ["H", "2a", 0.7798, 0.2172, 0.665], ["S", "2a", 0.205, 0.1996, 0.7321], ["S", "2a", 0.2126, 0.4173, 0.7886], ["S", "2a", 0.7081, 0.2028, 0.1966], ["S", "2a", 0.7238, 0.4167, 0.1249], ["O", "2a", 0.0276, 0.1498, 0.7516], ["O", "2a", 0.162, 0.1942, 0.1678], ["O", "2a", 0.2416, 0.1805, 0.5515], ["O", "2a", 0.3348, 0.1308, 0.8552], ["O", "2a", 0.5327, 0.1764, 0.2442], ["O", "2a", 0.6604, 0.2133, 0.6919], ["O", "2a", 0.7363, 0.1174, 0.0416], ["O", "2a", 0.843, 0.1788, 0.3403]]}}, "values": {"formation_energy_eV_per_atom": -1.169, "energy_above_hull_meV_per_atom": 47, "cohesive_energy_eV_per_atom": 3.76, "band_gap_eV": 2.38, "gap_is_direct": true, "least_direct_gap_eV": 2.38, "density_g_per_cm3": 3.19, "volume_Å3_per_atom": 13.57, "magnetic_order": "none", "dimensions_of_bonding": 3, "is_polar": true, "nearest_neighbours_Å": {"H–O": 0.97, "S–O": 1.46, "S–S": 2.07, "Na–O": 2.3, "Ag–S": 2.5}, "neighbours": {"Na1": "6 O at 2.30 to 2.54 Å [NaO₆ octahedron, uneven bonds, angles 58 to 113°; 1 more O at 3.08 Å]", "Na2": "6 O (5 at 2.33 to 2.42 and 1 at 2.78 Å) [1 more O at 3.14 Å]", "Ag1 and Ag2": "3 S at 2.50 to 2.61 Å and 1 O at 2.59 to 2.61 Å [AgS₃O, with angles of 86 to 143°]", "H1 and H4": "1 O at 0.97 Å, facing 1 O at 2.00 to 2.01 Å (O–H···O 141 to 152°)", "H2 and H3": "1 O at 0.97 Å, facing 1 O at 1.83 to 1.91 Å (O–H···O 156 to 173°)", "S1 and S3": "3 O at 1.46 to 1.48 Å and 1 S at 2.07 Å", "S2 and S4": "1 S at 2.07 Å and 3 Ag at 2.50 to 2.61 Å", "O1, O3 and O7": "1 S at 1.47 to 1.48 Å and 2 Na at 2.30 to 2.54 Å", "O2 and O6": "2 H at 0.97 Å (103 to 105° apart), 1 Na at 2.33 to 2.39 Å and 1 Ag at 2.59 to 2.61 Å", "O4 and O8": "1 S at 1.46 Å and 1 Na at 2.34 to 2.37 Å", "O5": "1 S at 1.47 Å and 2 Na at 2.36 and 2.78 Å"}, "shortest_distances_of_other_pairs_Å": {"Na–Na": 3.84, "Na–Ag": 3.9, "Ag–Ag": 3.98}, "lowest_mixture_of_other_formulas": [{"formula": "NaHSO4·H2O", "space_group": "Cc", "share_of_atoms": 0.4, "formation_energy_eV_per_atom": -1.448, "structure_is_from": "the Materials Project"}, {"formula": "Na3(HSO4)(SO4)", "space_group": "P2_1/c", "share_of_atoms": 0.28, "formation_energy_eV_per_atom": -1.796, "structure_is_from": "the Materials Project"}, {"formula": "AgS2", "space_group": "Pa-3", "share_of_atoms": 0.133, "formation_energy_eV_per_atom": -0.08, "structure_is_by_analogy": true}, {"formula": "(H5O2)2(SO4)·4H2O", "space_group": "Cc", "share_of_atoms": 0.103, "formation_energy_eV_per_atom": -1.096, "structure_is_from": "the Materials Project"}, {"formula": "Ag2S", "space_group": "Cmcm", "share_of_atoms": 0.083, "formation_energy_eV_per_atom": -0.125, "structure_is_from": "the Materials Project"}], "energy_above_that_mixture_meV_per_atom": 47}, "notes_on_the_results": {"notes": ["Through its 6 O, each Na shares an edge with 1 S, and corners with 4 Na (Na–O–Na 102 to 115°) and 3 S. Through their 3 O, S1 and S3 each share an edge with 1 Na, and corners with 3 Na. That count leaves out Ag.", "The formation energy is relative to bcc Na, fcc Ag, H₂ molecules, orthorhombic S₈ and O₂ molecules.", "The relaxed crystal is itself among the listed phases, one from the Materials Project, and the Materials Project or the COD lists a sample in its space group.", "No moments survive from a start with parallel spins.", "The band gap is direct, at Γ."]}, "run_times": {"relaxation_and_ground_state": ["The learned potential PET-MAD, first guess at the structure, which DFT may not use (40 atoms): 25 s on 4 vCPUs (AMD EPYC).", "r²SCAN single point, 2 runs (40 atoms): 28 s (90 k-points) and 31 s (3×3×3 k-mesh, spin-polarised) on 16 vCPUs (AMD EPYC).", "r²SCAN relaxation (40 atoms, 3×3×3 k-mesh, 9 steps): 48 s on 16 vCPUs (AMD EPYC).", "r²SCAN single point with band energies, 2 runs (40 atoms, 3×3×3 k-mesh): 14 s (bands at 5 k-points) and 32 s (bands at 53 k-points) on 16 vCPUs (AMD EPYC).", "Together these used 42 vCPU-minutes."]}}